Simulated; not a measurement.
{"formula": "NaP4N7", "space_group": "C2/c", "property": "large polarons", "method": {"name": "r²SCAN, by Fröhlich's model and Feynman's solution of it, from the band masses, the Born charges and the vibrations at Γ", "program": "dft", "known_error": "In our tests on six simple semiconductors and halides, the electrons' coupling lay within 20% of the value that follows from measurements in five (listed by Devreese, arXiv:cond-mat/0004497) and was half of it in CuCl (whose measured phonon we took from memory), and holes, edges of d or f bands and compounds of Pb, Bi or Po weren't tested."}, "notes": ["Masses are in electron masses, at the polar phonons' energy from each band edge, and α is the Fröhlich coupling. The model leaves out short-range forces, which can trap a carrier whatever its α.", "Here k is in the reciprocal vectors of the cell that is given.", "The remaining notes are on the crystal's structure and ground state.", "The gap in r²SCAN is typically 20 to 30% too narrow, by our tests."], "values": {"electron_frohlich_coupling": 1.7, "electron_polaron_binding_meV": 172, "electron_polaron_mass_m_e": 1.5, "hole_frohlich_coupling": 2.89, "hole_polaron_binding_meV": 299, "hole_polaron_mass_m_e": null, "mean_longitudinal_polar_phonon_meV": 99}, "structure": {"cell": {"a": 12.333, "b": 8.525, "c": 5.146, "beta": 102.67}, "sites": [["Na", "4e", 0, 0.2069, 0.25], ["P", "8f", 0.1225, 0.4188, 0.7864], ["P", "8f", 0.1724, 0.0771, 0.8015], ["N", "4e", 0, 0.521, 0.25], ["N", "8f", 0.1303, 0.0488, 0.07], ["N", "8f", 0.1425, 0.2491, 0.6881], ["N", "8f", 0.1845, 0.4515, 0.1081]], "relaxed_in": "r²SCAN", "starting_structure": "a calculated one from the Materials Project"}, "ground_state": {"method": "r²SCAN", "program": "dft", "energy_above_hull_meV_per_atom": 0, "magnetic_order": "none"}, "notes_on_the_results": {"notes": ["ε∞ is 3.94 and ε₀ is 8.45, and 1/ε∞ − 1/ε₀, as a mean over directions, is 0.136. The longitudinal polar modes that screen most lie between 23 and 175 meV. One mean stands for them only roughly.", "Electrons, at a point near k = (0, 0.33, 0): the conductivity mass is 1.1, and α uses ⟨√m⟩² = 1.0. Summed over the polar modes, α is 1.70, and with a mean phonon of 99 meV the length √(ħ/2mω) is 6.1 Å. The polaron is bound by 172 meV, and its mass is 1.5. By direction and band, the masses run from about 0.60 to 1.9 or more, so one mass stands for them only roughly.", "Holes, at Γ: the conductivity mass is 2.3, and α uses ⟨√m⟩² = 3.0. Summed over the polar modes, α is 2.89, and with a mean phonon of 99 meV the length √(ħ/2mω) is 3.6 Å. The polaron is bound by 299 meV, and its mass is 5.9. With the band's anisotropy, the coupling adds to the polaron's mass, to first order, as α = 4.53 would in a round band. By direction and band, the masses run from about 0.67 to 11 or more, so one mass stands for them only roughly. So heavy a carrier, with so short a length, may really be a small polaron, which this model doesn't describe. Many carriers would lie further from the edge than the band was followed, so the conductivity mass and the polaron's mass are rough. The band is no ellipsoid, and by a rough estimate its warping could change the polaron's mass by over a fifth. So the polaron's mass counts as no value.", "Each band within 0.12 eV of an edge is calculated out to 0.4 Å⁻¹ from it, and interpolated smoothly between the calculated directions. The conductivity mass is from the carriers' mean squared speed in those bands, by Boltzmann's weights. Their kT is set to two fifths of the phonons' energy, so that a parabolic band's current would be carried at that energy.", "For the coupling and the range of masses, a band is taken as a parabola in each direction, which understates α and the polaron's mass where it flattens further out. Where it doesn't reach the phonons' energy, the parabola is fitted where it comes nearest to that, and is rough. In the coupling, a split-off band counts by its Boltzmann factor at 300 K, or is left out if it's over 0.04 eV away and flat in some direction. A polaron's mass is the conductivity mass times the factor that Feynman's whole solution gives for the ellipsoid that best fits its band."]}, "run_times": {"this_property": ["r²SCAN DFPT Γ-point phonons, permittivity and Born charges with their ground state (24 atoms, 36 k-points, further k-points of its own for the field's response): 37 s on 16 vCPUs (AMD EPYC).", "r²SCAN single point with band energies, 2 runs (24 atoms, 36 k-points): 11 s (bands at 105 k-points) and 21 s (bands at 196 k-points) on 16 vCPUs (AMD EPYC).", "r²SCAN single point with band energies (24 atoms, 36 k-points, bands at 169 k-points): 2.0 min on 4 vCPUs (Intel Xeon).", "Together these used 26 vCPU-minutes."]}}